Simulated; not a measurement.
{"formula": "TlCu2S2", "space_group": "I4/mmm", "property": "optical response and colour of a metal", "method": {"name": "r²SCAN", "program": "dft", "known_error": "In our tests on 21 metals, its reflectance near 633 nm missed the measured one by 4 percentage points in the median, but by 19 to 28 in copper, TiN and AuAl₂, and in an earlier test by 38 in VN."}, "notes": ["The spectrum is that of independent particles, without local fields or spin–orbit coupling. The free electrons' damping isn't calculated, but taken as 0.1 eV. The transitions between bands are smeared by 0.1 eV, and their lifetimes, which would smooth peaks and dips, are left out.", "A reflectance is a flat surface's at normal incidence, and the colour is that of its mirror reflection in daylight. They and ε are means over polarisations. The film is free-standing and has that mean ε, and the sunlight is AM1.5G. The sphere is far smaller than the wavelength, and a value for a range is a mean over photon energy. The dip is the lowest clear local minimum from 390 to 750 nm, and its place is only rough.", "r²SCAN puts the filled d bands of Cu too high, so any transitions from them begin too low, in a true metal by some tenths of an eV.", "The lowest plasmon is taken as the first energy at which ε₁ rises through zero with an ε₂ under 2, or under 5 if that zero is sharp. The strongest peak of energy loss can lie far higher."], "values": {"unscreened_plasma_energy_of_free_electrons_eV": 2.89, "least_unscreened_plasma_energy_over_polarisations_eV": 1.83, "polarisation_of_plasmon_and_onset": "across c", "lowest_plasmon_eV": 1.3, "interband_onset_eV": null, "width_of_clear_window_above_plasmon_eV": 0.59, "reflectance_percent": {"450 nm": 24, "550 nm": 34, "633 nm": 27, "650 nm": 25}, "permittivity_at_633_nm": {"ε1": 9.7, "ε2": 1.6}, "dip_in_reflectance": {"wavelength_nm": 470, "reflectance_percent": 23}, "interband_ε2": {"0.5 eV": 25, "0.75 eV": 5.7, "1 eV": 0.71, "1.25 eV": 0.44, "1.5 eV": 0.34, "2 eV": 2.1, "3 eV": 5.2, "5 eV": 3.4}, "colour_CIELAB": {"L*": 63, "a*": -8, "b*": 10, "C*": 13}, "sunlight_absorbed_by_an_opaque_piece_percent": 65, "daylight_through_a_10_nm_film_percent": 52, "width_of_hyperbolic_range_eV": 0.18, "absorption_of_a_small_sphere_in_water_um2_per_um3": {"400 to 700 nm": 8.4, "700 to 1350 nm": 12}, "mean_interband_ε2_from_800_to_2500_nm": 3.9}, "structure": {"cell": {"a": 3.759, "c": 13.615}, "sites": [["Tl", "2a", 0, 0, 0], ["Cu", "4d", 0, 0.5, 0.25], ["S", "4e", 0, 0, 0.3517]], "relaxed_in": "r²SCAN", "starting_structure": "a measured one from the Crystallography Open Database"}, "ground_state": {"method": "r²SCAN", "program": "dft", "energy_above_hull_meV_per_atom": 0, "magnetic_order": "none"}, "notes_on_the_results": {"notes": ["The free electrons' plasma energy is 2.89 eV (3.3 across c and 1.8 along c). The plasmon is given for light polarised across c, where the crystal conducts best. With the transitions between bands, the lowest plasmon lies at 1.30 eV, where that polarisation's ε₁ rises through zero and ε₂, with the free electrons' part, is 0.74. By axis, the lowest plasmons are: 1.30 eV across c and 1.00 eV along c.", "Up to 8 eV, the mean ε₂ of the transitions between bands has local peaks of 7.7 at 2.3 eV, 11 at 4.0 eV and 9.9 at 6.2 eV. For light polarised across c, the ε₂ of the transitions between bands is already over 1 at 0.3 eV, the lowest energy that is looked at, so no onset is given. But it falls under 1 higher up. Counting only energies below 5 eV, it stays there longest from 0.92 eV, and that stretch ends at 1.89 eV. It stays under 1 from the plasmon up to 1.89 eV, which is a clear window of 0.59 eV.", "Between 0.5 and 5 eV, a small sphere of it in water absorbs with its most prominent peak at 1.14 eV, where its cross-section for each volume is 76 μm² per μm³ and ε is −3.4 + 1.1i for the polarisation that absorbs most. The sphere's plasmon needs ε₁ near −3.5 and a small ε₂.", "From 1.07 eV to 1.25 eV the crystal is hyperbolic: ε₁ is negative for one polarisation and positive for another, and in both larger in size than ε₂. The loss matters least at 1.17 eV, where ε is −2.7 + 0.99i across c and 2.8 + 1.1i along c. Its lower end is set by the positive ε₁, and just beyond it ε is 1.2 + 1.3i along c. Its upper end is set by the negative ε₁, and just beyond it ε is −0.77 + 0.81i across c."]}, "run_times": {"this_property": ["r²SCAN single point with independent-particle optics (5 atoms, 800 k-points, 29 empty bands): 4.3 min on 4 vCPUs (AMD EPYC)."]}}